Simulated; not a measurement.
{"formula": "Rb2Y2SeS3", "space_group": "P3m1", "property": "relaxed structure and formation energy", "method": {"name": "r²SCAN+rVV10", "program": "dft"}, "notes": ["A learned potential took the relaxation's first steps, and DFT finished it. No distortion of lower symmetry was looked for, except any that an order of spins or orbitals brings, so the crystal may be unstable against one.", "The hull is built from a list of measured and predicted phases of these elements, in the same method. Most of those were relaxed by a learned potential and then loosely by DFT, which in a few left the potential's cell as it was.", "In our tests the cohesive energies of 22 transition metals missed by 0.4 eV per atom on average, and a compound carries its elements' errors in proportion.", "A label such as Rb1 counts that element's sites, in the structure's order.", "Our list of phases has no other structure of this formula, so none was compared.", "The gap in r²SCAN+rVV10 is typically 20 to 30% too narrow, by our tests."], "values": {"formation_energy_eV_per_atom": -2.142, "energy_above_hull_meV_per_atom": 5, "cohesive_energy_eV_per_atom": 4.93, "band_gap_eV": 2.34, "gap_is_direct": false, "least_direct_gap_eV": 3.06, "density_g_per_cm3": 3.93, "volume_Å3_per_atom": 27.7, "magnetic_order": "none", "dimensions_of_bonding": 3, "is_polar": true, "nearest_neighbours_Å": {"Y–S": 2.77, "Y–Se": 2.86, "Rb–S": 3.3}, "neighbours": {"Rb1": "6 S (3 at 3.30 and 3 at 3.31 Å) [RbS₆ trigonal prism]", "Rb2": "3 S at 3.31 Å and 3 Se at 3.37 Å [RbS₃Se₃ trigonal prism]", "Y1": "6 S at 2.77 Å [YS₆ octahedron, angles 85 to 95°]", "Y2": "3 S at 2.77 Å and 3 Se at 2.86 Å [YS₃Se₃ octahedron, angles 87 to 95°]", "Se": "3 Y at 2.86 Å and 3 Rb at 3.37 Å", "S1, S2 and S3": "3 Y at 2.77 Å and 3 Rb at 3.30 to 3.31 Å"}, "lowest_mixture_of_other_formulas": [{"formula": "RbYS2", "space_group": "R-3m", "share_of_atoms": 0.75, "formation_energy_eV_per_atom": -2.182, "structure_is_from": "the Materials Project"}, {"formula": "RbYSe2", "space_group": "R-3m", "share_of_atoms": 0.25, "formation_energy_eV_per_atom": -2.043, "structure_is_by_analogy": true}], "energy_above_that_mixture_meV_per_atom": 5}, "structure": {"cell": {"a": 4.078, "c": 15.388}, "sites": [["Rb", "1a", 0, 0, 0], ["Rb", "1b", "1/3", "2/3", 0.4923], ["Y", "1c", "2/3", "1/3", 0.246], ["Y", "1c", "2/3", "1/3", 0.7541], ["Se", "1a", 0, 0, 0.6489], ["S", "1a", 0, 0, 0.3411], ["S", "1b", "1/3", "2/3", 0.1507], ["S", "1b", "1/3", "2/3", 0.8486]], "relaxed_in": "r²SCAN+rVV10", "before_relaxation": {"source": "a calculated one from the Open Quantum Materials Database", "space_group": "P3m1", "cell": {"a": 4.11, "c": 15.517}, "sites": [["Rb", "1a", 0, 0, 0], ["Rb", "1b", "1/3", "2/3", 0.4916], ["Y", "1c", "2/3", "1/3", 0.2468], ["Y", "1c", "2/3", "1/3", 0.7532], ["Se", "1a", 0, 0, 0.6482], ["S", "1a", 0, 0, 0.341], ["S", "1b", "1/3", "2/3", 0.1524], ["S", "1b", "1/3", "2/3", 0.8472]]}}, "notes_on_the_results": {"notes": ["Through its 6 S, Y1 shares edges with 6 Y. Through its 3 Se and 3 S, Y2 shares edges with 6 Y. That count leaves out Rb.", "The formation energy is relative to bcc Rb, hcp Y (ferromagnetic in r²SCAN+rVV10, unlike the real metal; the moments lower that metal by about 40 meV per Y atom), trigonal Se and orthorhombic S₈.", "No moments survive from a start with parallel spins.", "The band gap is indirect, from Γ to M. The least direct gap lies at M."], "on_the_method": {"known_error": "On compounds with a large volume per atom in our tests, it missed measured formation enthalpies by 0.06 eV per atom and volumes by 1.7% on average. Its competing phases and elements may have used any of our builds. Put on one zero, their energies agreed within 0.13 meV per atom in nine of ten, but about one magnetic run in fifty ended in another state."}}, "run_times": {"relaxation_and_ground_state": ["The learned potential PET-MAD, first guess at the structure, which DFT may not use (8 atoms): 13 s on 4 vCPUs (AMD EPYC).", "r²SCAN+rVV10 single point, 2 runs (8 atoms): 13 s (225 k-points) and 15 s (72 k-points, spin-polarised) on 4 vCPUs (Intel Xeon).", "r²SCAN+rVV10 relaxation (8 atoms, 72 k-points, 5 steps): 17 s on 4 vCPUs (Intel Xeon).", "r²SCAN+rVV10 single point with band energies, 2 runs (8 atoms, 72 k-points): 11 s (bands at 11 k-points) and 18 s (bands at 59 k-points) on 4 vCPUs (Intel Xeon).", "Together these used 5.8 vCPU-minutes."]}}